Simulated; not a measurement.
{"formula": "HfZrNb14", "space_group": "Cmmm", "property": "plasma frequency and Fermi velocity", "method": {"name": "r²SCAN", "program": "The DFT code and BoltzTraP2 26.3.1", "known_error": "In our tests on 28 metals, its plasma frequencies missed the measured ones by 13% in the median and were mostly too high, most of all in the magnets Fe and FeSn, at 1.7 and 2.6 times the measured."}, "notes": ["BoltzTraP2 interpolated the bands from 16464 irreducible k-points. The sums over the Fermi surface are at 300 K, without spin–orbit coupling. The plasma frequency is Drude's, unscreened. All electrons are taken to have one mean free path λ, which isn't calculated. Correlations that make electrons heavier are left out."], "values": {"plasma_frequency_eV": 6.18, "rms_fermi_velocity_1e5_m_per_s": 4.4, "resistivity_times_mean_free_path_1e-16_ohm_m2": 6.25, "lowest_plasma_frequency_eV": 5.47, "highest_plasma_frequency_eV": 7.14, "resistivity_times_mean_free_path_along_best_axis_1e-16_ohm_m2": 4.62, "resistivity_times_mean_free_path_along_worst_axis_1e-16_ohm_m2": 8.35}, "structure": {"cell": {"a": 6.664, "b": 9.621, "c": 9.252}, "sites": [["Hf", "2a", 0, 0, 0], ["Zr", "2b", 0.5, 0, 0], ["Nb", "2c", 0.5, 0, 0.5], ["Nb", "2d", 0, 0, 0.5], ["Nb", "4e", 0.25, 0.25, 0], ["Nb", "4f", 0.25, 0.25, 0.5], ["Nb", "8n", 0, 0.2488, 0.2489], ["Nb", "8o", 0.2502, 0, 0.2652]], "relaxed_in": "r²SCAN", "starting_structure": "a calculated one from the Alexandria database"}, "ground_state": {"method": "r²SCAN", "program": "dft", "energy_above_hull_meV_per_atom": 41, "magnetic_order": "none"}, "notes_on_the_results": {"notes": ["The plasma frequency is 7.14 eV along a, 5.79 along b and 5.47 along c, with a root mean square of 6.18. On their own k-mesh, these sums have 1.40 states per eV and atom at the Fermi level.", "The resistivity times λ is 4.62 × 10⁻¹⁶ Ω m² along a, 6.97 along b and 8.35 along c, with a harmonic mean of 6.25."]}, "run_times": {"this_property": ["r²SCAN single point with band energies, 39 runs (16 atoms, 144 k-points): from 12 s (bands at 55 k-points) to 2.9 min (bands at 857 k-points) on 16 vCPUs, summing to 46 min.", "BoltzTraP2, band interpolation and Boltzmann transport, 5 runs (16 atoms, 18 bands): from 5 s (55 irreducible k-points) to 34 s (2,210 irreducible k-points) on 4 vCPUs (AMD EPYC), summing to 64 s.", "BoltzTraP2, band interpolation and Boltzmann transport, 2 runs (16 atoms, 18 bands): 1.9 min (6,000 irreducible k-points) and 20 min (16,464 irreducible k-points) on 32 vCPUs (Intel Xeon).", "Together these used 24 vCPU-hours."]}}